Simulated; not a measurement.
{"formula": "MnGe3I8", "space_group": "R-3m", "property": "relaxed structure and formation energy", "method": {"name": "r²SCAN+U+rVV10 (U = 1.7 eV on Mn)", "program": "our DFT code", "known_error": "On oxides and halides with a U in our tests, it missed measured formation enthalpies by 0.03 eV per atom and volumes by 2% on average. Its competing phases and elements may have used any of our builds. Put on one zero, their energies agreed within 0.13 meV per atom in nine of ten, but about one magnetic run in fifty ended in another state."}, "notes": ["A learned potential took the relaxation's first steps, and DFT finished it. No distortion of lower symmetry was looked for, except any that an order of spins or orbitals brings, so the crystal may be unstable against one.", "The values with spin–orbit coupling rest on a further run, with no atom moved and the spins started along c. All the others leave it out. In our tests on six compounds, our DFT code and VASP differed by 0.01 eV per atom on average in the coupling's effect on the formation energy.", "The hull is built from a list of measured and predicted phases of these elements, in the same method. Most of those were relaxed by a learned potential and then loosely by DFT, which in a few left the potential's cell as it was.", "The energies of the metals with a U, and of O₂, F₂ and Cl₂, each have a shift that is fitted to measured formation enthalpies.", "A label such as I1 counts that element's sites, in the structure's order.", "Its gap is called direct or indirect in the zone of the magnetic cell, which is twice as large as the crystal's primitive cell and folds its bands.", "In our tests on five chlorides and bromides, the gap in r²SCAN with a U was up to 1.5 eV too narrow.", "r²SCAN+U+rVV10 can choose the wrong magnetic order, or give one to a crystal that really has none."], "structure": {"cell": {"a": 8.416, "c": 20.736}, "sites": [["Mn", "3a", 0, 0, 0], ["Ge", "9e", 0.5, 0, 0], ["I", "6c", 0, 0, 0.2487], ["I", "18h", 0.163, 0.837, 0.0825]], "relaxed_in": "r²SCAN+U+rVV10 (U = 1.7 eV on Mn)", "before_relaxation": {"source": "a calculated one from the Alexandria database", "space_group": "C2/m", "cell": {"a": 14.792, "b": 8.542, "c": 9.074, "beta": 123.51}, "sites": [["Mn", "2a", 0, 0, 0], ["Ge", "2b", 0, 0.5, 0], ["Ge", "4e", 0.25, 0.25, 0], ["I", "4i", 0.2367, 0, 0.2238], ["I", "4i", 0.2546, 0, 0.7675], ["I", "8j", 0.0047, 0.2414, 0.7763]]}}, "values": {"formation_energy_eV_per_atom": -0.441, "energy_above_hull_meV_per_atom": 3, "band_gap_eV": 2.44, "gap_is_direct": false, "least_direct_gap_eV": 2.57, "density_g_per_cm3": 5.04, "volume_Å3_per_atom": 35.33, "magnetic_order": "antiferromagnetic", "kind_of_order_is_decided_in_this_method": true, "net_moment_μB_per_formula_unit": 0.0, "formation_energy_with_spin_orbit_eV_per_atom": -0.426, "band_gap_with_spin_orbit_eV": 2.35, "dimensions_of_bonding": 2, "is_polar": false, "nearest_neighbours_Å": {"Mn–I": 2.93, "Ge–I": 2.99}, "neighbours": {"Mn": "6 I at 2.93 Å [MnI₆ octahedron]", "Ge": "6 I (4 at 2.99 and 2 at 3.00 Å) [GeI₆ octahedron]", "I1": "3 Ge at 3.00 Å", "I2": "1 Mn at 2.93 Å and 2 Ge at 2.99 Å"}, "lowest_mixture_of_other_formulas": [{"formula": "GeI2", "space_group": "P-3m1", "share_of_atoms": 0.75, "formation_energy_eV_per_atom": -0.309}, {"formula": "MnI2", "space_group": "P-3m1", "share_of_atoms": 0.25, "formation_energy_eV_per_atom": -0.848, "structure_is_from": "the Materials Project"}], "energy_above_that_mixture_meV_per_atom": 3}, "notes_on_the_results": {"notes": ["The crystal's relaxation began in space group C2/m with 12 atoms in the primitive cell, and ended within 0.03 Å of the higher symmetry of space group R-3m.", "Through its 6 I, Mn shares edges with 6 Ge. Through its 6 I, Ge shares edges with 2 Mn and 4 Ge.", "The strongest bonds, judged by their lengths, form layers, and the shortest contact between those is I–I at 4.19 Å.", "The formation energy is relative to Mn's fitted energy, diamond Ge and solid I₂.", "Another structure of this formula, one from Alexandria in space group C2/m, is level with the crystal, and has nearly the same volume.", "The spins lie 8.4 Å or more apart and hardly couple, so they would be paramagnetic at all but the lowest temperatures.", "Occupations of the d shells' natural orbitals, out of 1 for each spin, with U = 1.7 eV on Mn: Mn, majority 1.00 × 5 and minority 0.11 × 2, 0.02 × 3."]}, "run_times": {"relaxation_and_ground_state": ["The learned potential PET-OMat, first guess at the structure, which DFT may not use (12 atoms): 7 s on 4 vCPUs (AMD EPYC).", "Our DFT code, r²SCAN+U+rVV10 single point, 4 runs (12 atoms, spin-polarised): from 14 s (24 k-points, light settings) to 30 s (24 k-points) on 4 vCPUs, summing to 85 s.", "Our DFT code, r²SCAN+U+rVV10 single point, 8 runs (spin-polarised, light settings): from 10 s (24 atoms, 15 k-points) to 53 s (24 atoms, 32 k-points) on 16 vCPUs, summing to 2.9 min.", "Our DFT code, r²SCAN+U+rVV10 relaxation, 6 runs (spin-polarised): from 18 s (12 atoms, 24 k-points, 7 steps) to 31 s (24 atoms, 60 k-points, 2 steps) on 16 vCPUs, summing to 2.4 min.", "Our DFT code, r²SCAN+U+rVV10 single point with band energies, 4 runs (24 atoms, spin-polarised): from 23 s (8 k-points, bands at 13 k-points) to 1.9 min (60 k-points, bands at 70 k-points) on 16 vCPUs (AMD EPYC), summing to 4.7 min.", "Our DFT code, r²SCAN+U+rVV10+SOC single point with band energies (24 atoms, 8 k-points, bands at 13 k-points): 2.3 min on 16 vCPUs (Intel Xeon).", "Together these used 3.4 vCPU-hours."]}}